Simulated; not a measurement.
{"material": "amorphous Si₀.₉Al₀.₁N₁.₃ on Ga₂AsSb", "family": "amorphous insulators on silicon, germanium and other cubic channels", "design": {"channel": "Ga2AsSb", "host": "Si", "guest": "Al", "share": 0.1, "nitrogen": 1}, "what": "one periodic stack of amorphous Si₀.₉Al₀.₁N₁.₃ and Ga₂AsSb(001), with two interfaces", "formula": "Al8Ga48As20N112Sb20Si72", "method": "A stack is periodic, with two abrupt interfaces on Ga₂AsSb(001), and has no native oxide, interlayer, hydrogen or fixed charge. Both of the channel's faces end in Ga. The insulator has just enough extra anions to take the electrons of the faces' cut bonds. The channel is an unstrained, ordered cell of eight atoms, and not a random alloy. The insulator was melted and quenched between the faces by the learned potential PET-MAD, with every mass set to 25 u, under restraints that keep the channel whole, its back bonds free of anions, the anions apart and the film unpolarised. Then r²SCAN relaxed it for up to about eight steps at one k-point, with the channel's inner planes held, and lined up the two sides by the potentials at their atoms. The insulator's edges are medians over 6 cells of the glass alone, which PET-MAD quenched and r²SCAN relaxed. They are from PBE0 with 1/ε∞ of exact exchange, in one snapshot of PET-MAD's zero-point and 300 K vibrations. The channel's edges are HSE06's at r²SCAN's lattice, with the valence edge raised as spin–orbit coupling raises r²SCAN's. The code is our DFT code, but for the channel's lattice and spin–orbit shift and the glass's ε∞, which are VASP's.", "check_against_measurements": {"summary": "This method failed its check, against internal photoemission from one group on 12 channels and photoemission from seven groups on silicon. Between channels, a change in the insulator's conduction edge over the channel's valence edge was 0.68 eV off (root mean square), where 0.5 was allowed and predicting no change gives 0.70. A change of insulator was 0.69 eV off for electrons, against 0.64, and 0.87 for holes, against 0.92. Without silica, both were about twice as far off as predicting no change. Against internal photoemission, the conduction edges of insulators other than silica lay 0.5 eV too low on silicon, on average, and 0.5 eV too high on germanium. Barriers for holes were 0.7 eV too high on average, and Al₂O₃'s and HfO₂'s on silicon 0.9 to 2.3 eV too high. Nine of the alloy channels weren't compared, SiGe among them. The channel's gap, which the barrier for electrons subtracts, is unchecked, as are the density, the permittivity and the bonds.", "properties": {}}, "caveats": ["The potential feels no long-range field, and it sets where the ions near the interface end up, and so the interface's dipole. Melting eight pairs again in r²SCAN moved their mean barriers by up to 0.7 eV, and the standard errors leave that out.", "A stack has a gap if r²SCAN gives it over 0.3 eV at its one k-point. The others are averaged in, and the mean is unsound if they are the majority.", "By our own rule, a cell is partly crystallised if its cations' strongest Bragg peak is over half a perfect crystal's. Glassy ones have 0.15 to 0.4 of it, and some lie between.", "The hybrid's gaps of these glasses can miss those of real films by about 2 eV either way. Silica's is 9.9 eV against a measured 8.9 (Afanas'ev and Stesmans, 2000)."], "this_stack": {"electron_barrier_ev": 2.491, "hole_barrier_ev": 1.846, "r2scan_gap_at_one_k_point_ev": 0.974}, "mean_of_all_stacks": {"electron_barrier_ev": 2.517, "hole_barrier_ev": 1.819, "percent_with_a_gap": 60.0}, "partly_crystallised": false, "strongest_bragg_peak_of_the_cations": 0.143, "mean_atom_of_the_channel_faces": {"bonds_to_insulator_anions": 1.75, "bonds_to_insulator_cations": 0.375, "bonds_along_the_face": 0.0, "share_with_under_four_bonds": 0.312}, "largest_force_left_ev_angstrom": 0.043, "quench_ps": 13.8, "structure_from_learned_potential": {"lattice_angstrom": [[11.814, 0.0, 0.0], [0.0, 11.814, 0.0], [0.0, 0.0, 32.572]], "sites_fractional": [["Ga", 0.9646, 0.9903, 0.4596], ["Ga", 0.2892, 0.2662, 0.454], ["Ga", 0.059, 0.4926, 0.4597], ["Ga", 0.1985, 0.7308, 0.4397], ["Ga", 0.5556, 0.9077, 0.4632], ["Ga", 0.7525, 0.2936, 0.45], ["Ga", 0.508, 0.4823, 0.441], ["Ga", 0.7504, 0.7352, 0.463], ["As", 0.1429, 0.3666, 0.4074], ["Sb", 0.3956, 0.0998, 0.4163], ["As", 0.1031, 0.8843, 0.408], ["Sb", 0.3762, 0.6328, 0.4058], ["As", 0.6293, 0.3731, 0.3962], ["Sb", 0.8591, 0.1263, 0.4091], ["As", 0.6449, 0.8481, 0.4018], ["Sb", 0.888, 0.6084, 0.4164], ["Ga", 0.0084, 0.2439, 0.3654], ["Ga", 0.2453, 0.0085, 0.3662], ["Ga", 0.0009, 0.7433, 0.3644], ["Ga", 0.2436, 0.5002, 0.3619], ["Ga", 0.4989, 0.2361, 0.3634], ["Ga", 0.74, 0.0013, 0.3616], ["Ga", 0.5088, 0.7487, 0.3596], ["Ga", 0.748, 0.5086, 0.3619], ["As", 0.125, 0.125, 0.3174], ["Sb", 0.375, 0.375, 0.3174], ["As", 0.125, 0.625, 0.3174], ["Sb", 0.375, 0.875, 0.3174], ["As", 0.625, 0.125, 0.3174], ["Sb", 0.875, 0.375, 0.3174], ["As", 0.625, 0.625, 0.3174], ["Sb", 0.875, 0.875, 0.3174], ["Ga", 0.0087, 0.0, 0.272], ["Ga", 0.2413, 0.25, 0.272], ["Ga", 0.0087, 0.5, 0.272], ["Ga", 0.2413, 0.75, 0.272], ["Ga", 0.5087, 0.0, 0.272], ["Ga", 0.7413, 0.25, 0.272], ["Ga", 0.5087, 0.5, 0.272], ["Ga", 0.7413, 0.75, 0.272], ["As", 0.125, 0.375, 0.2267], ["Sb", 0.375, 0.125, 0.2267], ["As", 0.125, 0.875, 0.2267], ["Sb", 0.375, 0.625, 0.2267], ["As", 0.625, 0.375, 0.2267], ["Sb", 0.875, 0.125, 0.2267], ["As", 0.625, 0.875, 0.2267], ["Sb", 0.875, 0.625, 0.2267], ["Ga", 0.0087, 0.25, 0.1813], ["Ga", 0.2413, 0.0, 0.1813], ["Ga", 0.0087, 0.75, 0.1813], ["Ga", 0.2413, 0.5, 0.1813], ["Ga", 0.5087, 0.25, 0.1813], ["Ga", 0.7413, 0.0, 0.1813], ["Ga", 0.5087, 0.75, 0.1813], ["Ga", 0.7413, 0.5, 0.1813], ["As", 0.125, 0.125, 0.136], ["Sb", 0.375, 0.375, 0.136], ["As", 0.125, 0.625, 0.136], ["Sb", 0.375, 0.875, 0.136], ["As", 0.625, 0.125, 0.136], ["Sb", 0.875, 0.375, 0.136], ["As", 0.625, 0.625, 0.136], ["Sb", 0.875, 0.875, 0.136], ["Ga", 0.9992, 0.0085, 0.0836], ["Ga", 0.2329, 0.2557, 0.0921], ["Ga", 0.0091, 0.5007, 0.091], ["Ga", 0.2305, 0.765, 0.0901], ["Ga", 0.5089, 0.0042, 0.0907], ["Ga", 0.7456, 0.2442, 0.0861], ["Ga", 0.5077, 0.5008, 0.0921], ["Ga", 0.7482, 0.7468, 0.0915], ["As", 0.1293, 0.3859, 0.0454], ["Sb", 0.3648, 0.133, 0.0469], ["As", 0.1257, 0.8901, 0.0378], ["Sb", 0.3621, 0.626, 0.053], ["As", 0.6163, 0.3722, 0.0451], ["Sb", 0.8637, 0.1248, 0.027], ["As", 0.6386, 0.8827, 0.05], ["Sb", 0.8841, 0.6268, 0.0427], ["Ga", 0.0024, 0.2908, 0.9956], ["Ga", 0.2397, 0.0474, 0.9878], ["Ga", 0.0425, 0.7307, 0.9967], ["Ga", 0.2521, 0.5155, 0.9965], ["Ga", 0.4513, 0.2948, 0.0031], ["Ga", 0.7083, 0.9671, 0.9808], ["Ga", 0.5155, 0.7414, 0.0185], ["Ga", 0.7068, 0.5288, 0.0108], ["N", 0.8682, 0.4056, 0.8919], ["Si", 0.2103, 0.7876, 0.8483], ["N", 0.9716, 0.2905, 0.7989], ["Si", 0.4899, 0.0764, 0.6679], ["N", 0.97, 0.2983, 0.6872], ["N", 0.5787, 0.3221, 0.827], ["N", 0.5964, 0.059, 0.7033], ["Si", 0.5366, 0.0479, 0.5716], ["N", 0.0649, 0.9401, 0.7755], ["Si", 0.7618, 0.3951, 0.5768], ["N", 0.8097, 0.4343, 0.529], ["Si", 0.8115, 0.2622, 0.8961], ["N", 0.9619, 0.4934, 0.7465], ["N", 0.352, 0.1092, 0.8684], ["N", 0.3946, 0.9598, 0.6657], ["Si", 0.5584, 0.561, 0.8752], ["Si", 0.3116, 0.9232, 0.7088], ["N", 0.8771, 0.8085, 0.793], ["N", 0.4117, 0.3685, 0.4679], ["N", 0.0474, 0.8136, 0.564], ["N", 0.6994, 0.5821, 0.6521], ["Si", 0.1778, 0.0842, 0.6015], ["N", 0.2367, 0.9757, 0.5231], ["N", 0.4755, 0.9557, 0.8158], ["N", 0.8283, 0.9228, 0.7133], ["Si", 0.8254, 0.828, 0.8417], ["N", 0.4103, 0.197, 0.6781], ["N", 0.6303, 0.0948, 0.7909], ["N", 0.9849, 0.0912, 0.6988], ["Si", 0.9199, 0.6231, 0.7233], ["Si", 0.3568, 0.9067, 0.617], ["N", 0.6446, 0.2347, 0.4913], ["Si", 0.3482, 0.5998, 0.8126], ["N", 0.5873, 0.0442, 0.9547], ["Si", 0.3816, 0.9723, 0.5268], ["Si", 0.875, 0.7977, 0.9145], ["N", 0.4736, 0.548, 0.6268], ["Si", 0.4663, 0.3924, 0.8487], ["N", 0.8709, 0.6924, 0.6126], ["Si", 0.9932, 0.7808, 0.609], ["Si", 0.1032, 0.7706, 0.695], ["N", 0.3415, 0.3387, 0.8349], ["N", 0.8842, 0.9787, 0.5147], ["N", 0.6939, 0.2603, 0.9239], ["Si", 0.8704, 0.192, 0.6996], ["N", 0.1739, 0.2639, 0.7203], ["Si", 0.1772, 0.8592, 0.557], ["N", 0.0632, 0.9044, 0.691], ["Si", 0.9305, 0.4284, 0.7017], ["N", 0.4809, 0.9051, 0.8945], ["Si", 0.3617, 0.2151, 0.5481], ["N", 0.2277, 0.7439, 0.8982], ["N", 0.3799, 0.2103, 0.7612], ["Si", 0.4495, 0.2818, 0.7212], ["Si", 0.4633, 0.676, 0.6047], ["N", 0.5508, 0.6918, 0.8991], ["Si", 0.0838, 0.9998, 0.7277], ["Si", 0.5368, 0.327, 0.5008], ["N", 0.4312, 0.8721, 0.4933], ["Si", 0.6562, 0.4416, 0.8113], ["N", 0.6836, 0.5328, 0.85], ["Si", 0.4664, 0.0223, 0.8625], ["Si", 0.6379, 0.184, 0.8339], ["Al", 0.3953, 0.7649, 0.8933], ["Al", 0.6493, 0.2118, 0.6246], ["N", 0.529, 0.658, 0.7082], ["N", 0.4423, 0.9353, 0.5755], ["Si", 0.3771, 0.4518, 0.5136], ["N", 0.2377, 0.9208, 0.8281], ["N", 0.7104, 0.6521, 0.5103], ["N", 0.3786, 0.4219, 0.9803], ["Si", 0.6103, 0.7292, 0.9492], ["N", 0.5887, 0.4614, 0.4919], ["Si", 0.1622, 0.0999, 0.5182], ["Si", 0.8425, 0.5684, 0.637], ["N", 0.781, 0.2044, 0.8413], ["Si", 0.4048, 0.3821, 0.9314], ["Si", 0.0779, 0.5901, 0.8405], ["N", 0.0619, 0.5619, 0.8935], ["N", 0.9515, 0.5333, 0.8256], ["N", 0.3488, 0.7439, 0.8309], ["N", 0.9391, 0.5558, 0.6761], ["N", 0.7867, 0.6874, 0.7249], ["Si", 0.4789, 0.9469, 0.9473], ["Al", 0.6272, 0.8389, 0.8847], ["N", 0.3513, 0.0094, 0.949], ["Si", 0.9621, 0.0967, 0.5286], ["Si", 0.7905, 0.821, 0.7497], ["N", 0.2604, 0.7446, 0.5392], ["Si", 0.6654, 0.6818, 0.6884], ["N", 0.0531, 0.1007, 0.4856], ["N", 0.1063, 0.3941, 0.5881], ["N", 0.0967, 0.7267, 0.6439], ["N", 0.356, 0.756, 0.6213], ["N", 0.0537, 0.3588, 0.9462], ["Si", 0.2467, 0.1724, 0.7467], ["Si", 0.1661, 0.2959, 0.9232], ["N", 0.3058, 0.1645, 0.5931], ["Si", 0.9299, 0.9465, 0.6786], ["N", 0.0775, 0.1051, 0.5632], ["N", 0.2555, 0.7723, 0.6951], ["N", 0.3112, 0.3635, 0.6356], ["N", 0.995, 0.7575, 0.9401], ["N", 0.2373, 0.4688, 0.5271], ["Si", 0.7812, 0.8102, 0.6219], ["Al", 0.4134, 0.7385, 0.5229], ["N", 0.3847, 0.5949, 0.5031], ["N", 0.2162, 0.5345, 0.8315], ["N", 0.1404, 0.625, 0.4757], ["N", 0.375, 0.6002, 0.7617], ["N", 0.8384, 0.4262, 0.62], ["Si", 0.7197, 0.1859, 0.5338], ["N", 0.6746, 0.809, 0.6599], ["N", 0.1874, 0.1529, 0.7993], ["N", 0.0377, 0.0851, 0.845], ["Si", 0.7594, 0.3503, 0.6573], ["Si", 0.6886, 0.386, 0.7403], ["N", 0.1551, 0.6269, 0.9732], ["N", 0.2201, 0.9397, 0.6034], ["N", 0.9087, 0.1615, 0.9098], ["Al", 0.3929, 0.7236, 0.7283], ["N", 0.502, 0.4398, 0.8992], ["N", 0.7272, 0.8261, 0.9362], ["N", 0.5299, 0.715, 0.5623], ["Si", 0.8918, 0.3391, 0.5038], ["Si", 0.6165, 0.9464, 0.7975], ["N", 0.6807, 0.8582, 0.4984], ["N", 0.4979, 0.8139, 0.966], ["Si", 0.4908, 0.5391, 0.7376], ["N", 0.898, 0.9153, 0.8794], ["Al", 0.3393, 0.1941, 0.8183], ["Si", 0.5895, 0.1695, 0.9238], ["N", 0.4333, 0.4296, 0.7059], ["N", 0.6542, 0.8693, 0.7556], ["N", 0.0921, 0.7326, 0.8241], ["Si", 0.6874, 0.5169, 0.5236], ["Si", 0.1351, 0.016, 0.8137], ["N", 0.9022, 0.8937, 0.6314], ["N", 0.6722, 0.0525, 0.5475], ["N", 0.5948, 0.2758, 0.7325], ["Si", 0.2365, 0.4084, 0.8587], ["N", 0.733, 0.8407, 0.5729], ["Si", 0.834, 0.2407, 0.7944], ["N", 0.2369, 0.2322, 0.5159], ["N", 0.1661, 0.1614, 0.6466], ["N", 0.6202, 0.3611, 0.6434], ["Si", 0.2382, 0.6152, 0.5147], ["Si", 0.3632, 0.8762, 0.802], ["N", 0.7028, 0.2643, 0.5758], ["Si", 0.2004, 0.4414, 0.6196], ["Al", 0.8336, 0.5523, 0.8653], ["Si", 0.0861, 0.211, 0.6863], ["N", 0.7768, 0.2041, 0.6599], ["N", 0.2257, 0.0336, 0.726], ["N", 0.5776, 0.1113, 0.8733], ["Si", 0.3031, 0.2216, 0.6423], ["N", 0.8, 0.1784, 0.7468], ["N", 0.0267, 0.7198, 0.7365], ["Si", 0.928, 0.4328, 0.791], ["N", 0.1118, 0.3235, 0.8672], ["N", 0.6064, 0.488, 0.7635], ["N", 0.8342, 0.7112, 0.8745], ["Si", 0.6572, 0.7553, 0.5409], ["N", 0.4505, 0.2337, 0.9368], ["N", 0.6178, 0.6344, 0.9863], ["Si", 0.3391, 0.1335, 0.9211], ["N", 0.7787, 0.3831, 0.7868], ["N", 0.4622, 0.5367, 0.8352], ["N", 0.5504, 0.0961, 0.6201], ["N", 0.4471, 0.1058, 0.5304], ["Si", 0.6515, 0.1445, 0.7417], ["N", 0.3754, 0.8643, 0.7506], ["N", 0.0303, 0.3809, 0.5024], ["Si", 0.1158, 0.6717, 0.9257], ["Si", 0.1366, 0.3701, 0.5382], ["Si", 0.2392, 0.7004, 0.6464], ["Si", 0.0194, 0.7984, 0.7828], ["Si", 0.7569, 0.9405, 0.5344], ["Si", 0.3791, 0.4734, 0.6594], ["Si", 0.6102, 0.4937, 0.6239], ["N", 0.2108, 0.1722, 0.9415], ["Al", 0.6723, 0.9249, 0.7007], ["N", 0.2705, 0.3931, 0.91], ["Si", 0.0046, 0.4254, 0.903], ["N", 0.2528, 0.5554, 0.6476], ["N", 0.7853, 0.4056, 0.704], ["N", 0.6558, 0.4986, 0.5744], ["N", 0.8663, 0.2052, 0.5246], ["Si", 0.9337, 0.0552, 0.8801], ["N", 0.442, 0.3381, 0.5431], ["N", 0.6912, 0.8823, 0.8375], ["Si", 0.0721, 0.223, 0.8286]]}, "structure_after_r2scan": {"lattice_angstrom": [[11.814, 0.0, 0.0], [0.0, 11.814, 0.0], [0.0, 0.0, 32.572]], "sites_fractional": [["Ga", 0.9691, 0.9788, 0.4612], ["Ga", 0.2886, 0.2626, 0.4555], ["Ga", 0.0596, 0.491, 0.4608], ["Ga", 0.2026, 0.7295, 0.443], ["Ga", 0.556, 0.9011, 0.4638], ["Ga", 0.7096, 0.2467, 0.441], ["Ga", 0.5034, 0.4809, 0.4424], ["Ga", 0.7554, 0.7322, 0.4658], ["As", 0.1463, 0.3662, 0.409], ["Sb", 0.3931, 0.0957, 0.4174], ["As", 0.1028, 0.8785, 0.4094], ["Sb", 0.3794, 0.6346, 0.4072], ["As", 0.6184, 0.3729, 0.3943], ["Sb", 0.8675, 0.1206, 0.4102], ["As", 0.6493, 0.8463, 0.4024], ["Sb", 0.8883, 0.6057, 0.4185], ["Ga", 0.0125, 0.2496, 0.3649], ["Ga", 0.2443, 0.0056, 0.366], ["Ga", 0.9997, 0.7401, 0.3645], ["Ga", 0.2455, 0.5021, 0.3626], ["Ga", 0.4917, 0.2302, 0.3619], ["Ga", 0.7387, 0.0006, 0.3614], ["Ga", 0.5104, 0.7503, 0.3597], ["Ga", 0.7495, 0.5081, 0.3624], ["As", 0.125, 0.125, 0.3174], ["Sb", 0.375, 0.375, 0.3174], ["As", 0.125, 0.625, 0.3174], ["Sb", 0.375, 0.875, 0.3174], ["As", 0.625, 0.125, 0.3174], ["Sb", 0.875, 0.375, 0.3174], ["As", 0.625, 0.625, 0.3174], ["Sb", 0.875, 0.875, 0.3174], ["Ga", 0.0087, 0.0, 0.272], ["Ga", 0.2413, 0.25, 0.272], ["Ga", 0.0087, 0.5, 0.272], ["Ga", 0.2413, 0.75, 0.272], ["Ga", 0.5087, 0.0, 0.272], ["Ga", 0.7413, 0.25, 0.272], ["Ga", 0.5087, 0.5, 0.272], ["Ga", 0.7413, 0.75, 0.272], ["As", 0.125, 0.375, 0.2267], ["Sb", 0.375, 0.125, 0.2267], ["As", 0.125, 0.875, 0.2267], ["Sb", 0.375, 0.625, 0.2267], ["As", 0.625, 0.375, 0.2267], ["Sb", 0.875, 0.125, 0.2267], ["As", 0.625, 0.875, 0.2267], ["Sb", 0.875, 0.625, 0.2267], ["Ga", 0.0087, 0.25, 0.1813], ["Ga", 0.2413, 0.0, 0.1813], ["Ga", 0.0087, 0.75, 0.1813], ["Ga", 0.2413, 0.5, 0.1813], ["Ga", 0.5087, 0.25, 0.1813], ["Ga", 0.7413, 0.0, 0.1813], ["Ga", 0.5087, 0.75, 0.1813], ["Ga", 0.7413, 0.5, 0.1813], ["As", 0.125, 0.125, 0.136], ["Sb", 0.375, 0.375, 0.136], ["As", 0.125, 0.625, 0.136], ["Sb", 0.375, 0.875, 0.136], ["As", 0.625, 0.125, 0.136], ["Sb", 0.875, 0.375, 0.136], ["As", 0.625, 0.625, 0.136], ["Sb", 0.875, 0.875, 0.136], ["Ga", 1.0, 0.008, 0.0839], ["Ga", 0.2347, 0.2535, 0.0924], ["Ga", 0.0097, 0.5, 0.0911], ["Ga", 0.2317, 0.7637, 0.0906], ["Ga", 0.5104, 0.0024, 0.0913], ["Ga", 0.7466, 0.2415, 0.0864], ["Ga", 0.5079, 0.5, 0.0926], ["Ga", 0.75, 0.7448, 0.0916], ["As", 0.1312, 0.3841, 0.0462], ["Sb", 0.3667, 0.1293, 0.0476], ["As", 0.1262, 0.8887, 0.0383], ["Sb", 0.3614, 0.6231, 0.0533], ["As", 0.6148, 0.3676, 0.0463], ["Sb", 0.8628, 0.1202, 0.0268], ["As", 0.6395, 0.8811, 0.0508], ["Sb", 0.8842, 0.6241, 0.0426], ["Ga", 0.0018, 0.2871, 0.9974], ["Ga", 0.2381, 0.0417, 0.99], ["Ga", 0.0424, 0.7283, 0.9982], ["Ga", 0.2517, 0.5112, 0.9973], ["Ga", 0.451, 0.2901, 0.0042], ["Ga", 0.7053, 0.9605, 0.9811], ["Ga", 0.5148, 0.74, 0.0211], ["Ga", 0.7044, 0.5246, 0.0127], ["N", 0.8657, 0.4007, 0.8937], ["Si", 0.2085, 0.7817, 0.8496], ["N", 0.9698, 0.2854, 0.8008], ["Si", 0.4896, 0.0698, 0.6695], ["N", 0.9688, 0.2918, 0.6893], ["N", 0.5777, 0.3168, 0.829], ["N", 0.5955, 0.0518, 0.7052], ["Si", 0.5368, 0.0416, 0.5733], ["N", 0.062, 0.9345, 0.7773], ["Si", 0.7562, 0.3882, 0.5784], ["N", 0.8075, 0.4241, 0.5289], ["Si", 0.8093, 0.257, 0.8977], ["N", 0.9607, 0.4875, 0.748], ["N", 0.349, 0.1031, 0.8703], ["N", 0.3941, 0.9533, 0.6673], ["Si", 0.5561, 0.5558, 0.8766], ["Si", 0.3109, 0.9165, 0.7103], ["N", 0.8751, 0.8014, 0.7947], ["N", 0.4111, 0.3643, 0.4698], ["N", 0.0472, 0.8092, 0.5654], ["N", 0.6984, 0.5757, 0.6531], ["Si", 0.1782, 0.0788, 0.6033], ["N", 0.2378, 0.9709, 0.5248], ["N", 0.4739, 0.9492, 0.8175], ["N", 0.8277, 0.9166, 0.7152], ["Si", 0.8231, 0.822, 0.8432], ["N", 0.41, 0.19, 0.68], ["N", 0.6293, 0.0884, 0.7927], ["N", 0.9839, 0.0848, 0.7006], ["Si", 0.9191, 0.617, 0.7245], ["Si", 0.3559, 0.9008, 0.6185], ["N", 0.6416, 0.226, 0.4922], ["Si", 0.346, 0.5935, 0.8139], ["N", 0.5841, 0.0396, 0.9566], ["Si", 0.3827, 0.9666, 0.528], ["Si", 0.8723, 0.7923, 0.916], ["N", 0.4724, 0.5419, 0.6285], ["Si", 0.4644, 0.3868, 0.8502], ["N", 0.8703, 0.6869, 0.6142], ["Si", 0.9927, 0.7753, 0.6103], ["Si", 0.1023, 0.7639, 0.6964], ["N", 0.3396, 0.3329, 0.8372], ["N", 0.8831, 0.9727, 0.516], ["N", 0.6923, 0.2544, 0.926], ["Si", 0.8693, 0.1853, 0.7013], ["N", 0.172, 0.2568, 0.7224], ["Si", 0.1773, 0.854, 0.5584], ["N", 0.0624, 0.8976, 0.6929], ["Si", 0.929, 0.4222, 0.7033], ["N", 0.478, 0.8997, 0.8963], ["Si", 0.3638, 0.2092, 0.5499], ["N", 0.2257, 0.7387, 0.8997], ["N", 0.3785, 0.2044, 0.7634], ["Si", 0.4483, 0.2752, 0.7231], ["Si", 0.4625, 0.6706, 0.6063], ["N", 0.5483, 0.6865, 0.9011], ["Si", 0.0831, 0.9932, 0.7294], ["Si", 0.5348, 0.3226, 0.5015], ["N", 0.4326, 0.8666, 0.4947], ["Si", 0.6545, 0.4363, 0.8128], ["N", 0.6812, 0.5275, 0.8516], ["Si", 0.464, 0.0169, 0.864], ["Si", 0.6357, 0.1786, 0.8356], ["Al", 0.3922, 0.7593, 0.8946], ["Al", 0.6505, 0.2041, 0.6256], ["N", 0.5283, 0.6516, 0.71], ["N", 0.4415, 0.9304, 0.5772], ["Si", 0.3788, 0.4474, 0.5159], ["N", 0.2361, 0.9153, 0.8295], ["N", 0.7126, 0.646, 0.5122], ["N", 0.3783, 0.4171, 0.9819], ["Si", 0.6075, 0.7242, 0.9512], ["N", 0.5902, 0.4546, 0.4923], ["Si", 0.1637, 0.0946, 0.5197], ["Si", 0.8417, 0.5625, 0.6379], ["N", 0.7788, 0.1996, 0.8432], ["Si", 0.4032, 0.3766, 0.9329], ["Si", 0.0758, 0.5847, 0.8421], ["N", 0.0602, 0.557, 0.8953], ["N", 0.9496, 0.5271, 0.8274], ["N", 0.3467, 0.7378, 0.8324], ["N", 0.9371, 0.5489, 0.6775], ["N", 0.7857, 0.6809, 0.7262], ["Si", 0.4762, 0.9416, 0.9487], ["Al", 0.6241, 0.8336, 0.8861], ["N", 0.3489, 0.0045, 0.9511], ["Si", 0.9647, 0.087, 0.5298], ["Si", 0.7893, 0.8142, 0.7512], ["N", 0.2615, 0.74, 0.5407], ["Si", 0.6647, 0.6753, 0.6897], ["N", 0.0546, 0.0926, 0.4871], ["N", 0.1089, 0.3813, 0.5896], ["N", 0.096, 0.7214, 0.6453], ["N", 0.3547, 0.7505, 0.6227], ["N", 0.0511, 0.3547, 0.948], ["Si", 0.2461, 0.1654, 0.7482], ["Si", 0.1629, 0.2909, 0.9247], ["N", 0.3059, 0.1599, 0.5947], ["Si", 0.9294, 0.9401, 0.6805], ["N", 0.0778, 0.1, 0.5647], ["N", 0.2546, 0.7662, 0.6966], ["N", 0.3099, 0.3573, 0.6381], ["N", 0.9927, 0.7529, 0.9419], ["N", 0.2408, 0.4648, 0.5304], ["Si", 0.7804, 0.8045, 0.6237], ["Al", 0.4146, 0.7335, 0.5243], ["N", 0.3875, 0.5895, 0.5056], ["N", 0.2144, 0.5294, 0.8336], ["N", 0.1434, 0.6193, 0.4776], ["N", 0.3736, 0.5946, 0.7632], ["N", 0.8372, 0.4198, 0.6206], ["Si", 0.7197, 0.1784, 0.5345], ["N", 0.6737, 0.803, 0.6616], ["N", 0.1846, 0.1471, 0.8011], ["N", 0.0354, 0.0794, 0.8468], ["Si", 0.759, 0.344, 0.6585], ["Si", 0.6868, 0.3795, 0.7417], ["N", 0.1534, 0.6235, 0.9749], ["N", 0.2195, 0.9344, 0.6048], ["N", 0.9069, 0.1567, 0.9116], ["Al", 0.3921, 0.7173, 0.7299], ["N", 0.499, 0.4354, 0.9008], ["N", 0.7248, 0.8205, 0.9381], ["N", 0.5298, 0.7094, 0.5642], ["Si", 0.9089, 0.3343, 0.518], ["Si", 0.615, 0.9401, 0.799], ["N", 0.6799, 0.8519, 0.5002], ["N", 0.4967, 0.8101, 0.9682], ["Si", 0.4893, 0.5329, 0.7391], ["N", 0.8945, 0.9102, 0.8812], ["Al", 0.3366, 0.1889, 0.8201], ["Si", 0.5875, 0.1641, 0.9255], ["N", 0.4326, 0.423, 0.7079], ["N", 0.6531, 0.8627, 0.7572], ["N", 0.0898, 0.7273, 0.8257], ["Si", 0.6857, 0.5118, 0.5244], ["Si", 0.1328, 0.0101, 0.8153], ["N", 0.9016, 0.8872, 0.6334], ["N", 0.6729, 0.0464, 0.5492], ["N", 0.5935, 0.2691, 0.7344], ["Si", 0.2344, 0.403, 0.8606], ["N", 0.7322, 0.8348, 0.5747], ["Si", 0.8324, 0.2349, 0.7962], ["N", 0.2368, 0.2288, 0.5184], ["N", 0.1661, 0.155, 0.6485], ["N", 0.6207, 0.3542, 0.6436], ["Si", 0.2408, 0.61, 0.5164], ["Si", 0.3617, 0.87, 0.8035], ["N", 0.7013, 0.2566, 0.5762], ["Si", 0.2006, 0.4352, 0.621], ["Al", 0.8308, 0.5465, 0.8666], ["Si", 0.0853, 0.2048, 0.6879], ["N", 0.7759, 0.1977, 0.6615], ["N", 0.2249, 0.0264, 0.7282], ["N", 0.5748, 0.1062, 0.8749], ["Si", 0.3031, 0.2154, 0.6441], ["N", 0.799, 0.1728, 0.7485], ["N", 0.0254, 0.7139, 0.7381], ["Si", 0.9264, 0.4275, 0.7924], ["N", 0.11, 0.3167, 0.8692], ["N", 0.6047, 0.4813, 0.7651], ["N", 0.8329, 0.7055, 0.8762], ["Si", 0.6567, 0.749, 0.5427], ["N", 0.448, 0.228, 0.9387], ["N", 0.6158, 0.6318, 0.9892], ["Si", 0.3363, 0.1284, 0.9229], ["N", 0.7775, 0.3776, 0.7885], ["N", 0.4602, 0.5315, 0.8367], ["N", 0.5511, 0.0895, 0.6219], ["N", 0.4484, 0.1004, 0.5319], ["Si", 0.6504, 0.1378, 0.7434], ["N", 0.3736, 0.8574, 0.7523], ["N", 0.037, 0.3757, 0.5052], ["Si", 0.1137, 0.6671, 0.9271], ["Si", 0.1468, 0.3604, 0.5403], ["Si", 0.2385, 0.6946, 0.6478], ["Si", 0.0173, 0.7926, 0.7842], ["Si", 0.7561, 0.9335, 0.5359], ["Si", 0.3784, 0.4674, 0.6613], ["Si", 0.6083, 0.4883, 0.625], ["N", 0.2086, 0.1682, 0.9442], ["Al", 0.6715, 0.9179, 0.7024], ["N", 0.2683, 0.387, 0.9121], ["Si", 0.0017, 0.4213, 0.9049], ["N", 0.2521, 0.5496, 0.6492], ["N", 0.7837, 0.3986, 0.7054], ["N", 0.6542, 0.4919, 0.5751], ["N", 0.8688, 0.1991, 0.5256], ["Si", 0.931, 0.0501, 0.8817], ["N", 0.4439, 0.3325, 0.5446], ["N", 0.6888, 0.8758, 0.8392], ["Si", 0.07, 0.2171, 0.8303]]}, "definitions": "The barrier for holes is the channel's valence edge less the insulator's, and that for electrons is the insulator's conduction edge less the channel's. By our own rule, the glass's valence edge passes over one filled level for every 20 anions, which in oxides usually puts it 0.2 to 0.7 eV under the highest, and with nitrogen can put it further. Its conduction edge passes over up to as many empty levels that are spread over fewer than ten atoms.", "run_times": ["r²SCAN and HSE06 on the channel's crystal in our DFT code (8 atoms): 91 s on 16 vCPUs (AMD EPYC).", "melt, quench and vibrations of the glass with PET-MAD, 6 runs (131 atoms): 1,105 to 1,220 s each on 4 vCPUs (Intel Xeon).", "r²SCAN relaxation of the glass in our DFT code, 6 runs (131 atoms): 86 to 969 s each on 16 vCPUs (AMD EPYC, Intel Xeon).", "levels of the glass in our DFT code, once with HSE06 and twice with dielectric-dependent PBE0, 6 runs (131 atoms): 149 to 343 s each on 16 vCPUs (AMD EPYC, Intel Xeon).", "melt and quench of the insulator on the channel with PET-MAD, 10 runs (280 atoms): 1,093 to 2,059 s each on 16 vCPUs (AMD EPYC).", "r²SCAN relaxation of the stack in our DFT code, 10 runs (280 atoms): 195 to 522 s each on 16 vCPUs (AMD EPYC, Intel Xeon)."]}